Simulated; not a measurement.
{"material": "amorphous SiO₂/largely crystalline HfO₂ with an oxide layer of 75% Ga and 25% Sm", "family": "dipole layers between amorphous silica and largely crystalline hafnia", "design": {"dopant": "Ga", "codopant": "Sm", "share": 25}, "added_cations_1e14_per_cm2": {"Ga": 5.44, "Sm": 1.81}, "method": "Learned potentials made this structure. NEP89 quenched the two films, and PET-MAD relaxed them, and then, with every mass set to 25 u, melted the middle of the stack at 5000 K, held it at 3200 K for 4.5 ps, cooled it to 1400 K in 9 ps and then to 100 K, and relaxed it. r²SCAN in our DFT code at 500 eV (PAW, Γ point, dipole correction) then relaxed it for up to 12 steps, towards 0.12 eV/Å. Atoms tagged 0 stayed where the potentials put them, and those tagged 2 moved as one body. The undoped stacks' and crystalline oxides' values were calculated beforehand in our DFT code, with the same PAW files. A threshold shift is the vacuum step of a blank, which is the same stack with a layer of HfO₂, less this stack's. The learned potential is poor for open 4f shells, so it melted Y in place of Sm, and only the DFT relaxation tells the two apart. There Sm is trivalent, with its 4f electrons held in the core, so their levels are left out of the gap.", "check_against_measurements": "This method missed its check: for six elements, differences between mean shifts were 0.32 V off, where 0.25 was allowed and predicting no change gives 0.44. That supports a large change's direction, and not its size. The other quantities are unchecked. No measured shift was compared for Ga. No measured shift was compared for Sm.", "limits": "There is no silicon channel, gate metal or fixed charge, and the layer was put at the interface by hand. The potentials have no explicit long-range electrostatics. PET-MAD's energies favour large dipoles more than r²SCAN's do, so it probably exaggerates differences between layers. The slab's free faces can set its gap. The melt's height is fixed by an assumed volume for each oxide, which the added thickness mostly repeats.", "note": "This is one small glass. Its step scatters from glass to glass by 0.6 to 1.2 V, depending on the layer, so only the mean of many is a prediction. A state's shares are as our DFT code divides it among the atoms, and another division would give other shares.", "caution": "Some of these results are doubtful; see the notes after them.", "zero_of_the_shifts": "The blank only adds HfO₂ to HfO₂, which should shift nothing, yet its vacuum step lies 0.26 ± 0.05 V from that of the stack with no layer, for an unknown cause. So the zero of these shifts is unsure by about that much, and those from the blank were mostly more negative than the measured ones. This layer's mean shift is negative from the blank and positive from the stack with no layer, so the calculation doesn't show which way it moves a threshold.", "threshold_shift_of_all_cells_V": {"mean": -0.118, "standard_error": 0.086, "cells": 127, "mean_from_the_stack_with_no_layer": 0.145}, "r2SCAN": {"vacuum_step_hafnia_less_silica_eV": -2.871, "slab_gap_eV": 2.417, "highest_filled_state_shares": {"O": 0.93, "Si": 0.07, "Hf": 0.0, "Ga": 0.0, "Sm": 0.0}, "lowest_empty_state_shares": {"O": 0.51, "Si": 0.0, "Hf": 0.35, "Ga": 0.13, "Sm": 0.0}, "threshold_shift_V": 1.921, "largest_force_left_eV_per_angstrom": 0.078, "dopants": {"Ga": {"effective_coordination_number": 4.01, "oxygen_bond_angstrom": 1.862, "share_of_its_oxygens_on_Si": 0.18, "share_of_its_oxygens_on_Hf": 0.86}, "Sm": {"effective_coordination_number": 4.38, "oxygen_bond_angstrom": 2.245, "share_of_its_oxygens_on_Si": 0.44, "share_of_its_oxygens_on_Hf": 0.67}}, "Si_O_Si_bridges": 42, "oxygens_on_one_Si": 11, "O_O_bonds": 0}, "structure_from_the_learned_potentials": {"cell_angstrom": [10.5, 10.5, 29.0], "elements": "O O O O Si O O Si O O O Si O O Si O O Si O O O O O O O O O O Si O Si O Si O O Si O Si O O O O Si O Si O O Si O O Si Si Si O O Si O O O O O Si Si O Si Si O Si Si Si O O O O O O O O O O Hf Hf Hf Hf Hf O Hf O O Hf Hf O O O O O O O O Hf O O O Hf Hf O Hf O O Hf Hf O Hf O O Hf O O O O O O Hf O O Hf Hf Hf O O Hf Hf Hf O Hf O O O O O O O O O O Ga Ga Ga Sm Ga O O Ga O Sm O O O Ga O O O O O", "tags": "01000010101100001000110010110110011101110110101010101000111111100011011021212121222121112212122222112212122111122221211112211211211122221111122111111111111111111111", "positions_angstrom": [[1.927, 1.31, 7.867], [7.9, 7.074, 10.324], [3.949, 4.829, 6.096], [0.362, 1.265, 5.746], [1.901, 1.433, 6.234], [4.692, 8.739, 5.612], [8.442, 6.416, 12.934], [2.369, 4.428, 6.226], [9.343, 10.294, 13.302], [0.579, 6.617, 7.67], [5.177, 7.064, 17.382], [8.487, 6.73, 14.543], [9.398, 4.539, 7.447], [5.057, 4.369, 8.296], [8.849, 8.543, 6.291], [2.846, 0.21, 5.72], [2.224, 8.082, 10.272], [0.757, 1.27, 8.983], [10.086, 7.746, 5.57], [2.122, 8.178, 6.091], [7.241, 1.12, 11.438], [7.161, 0.966, 8.598], [7.41, 8.107, 5.659], [7.438, 3.297, 8.672], [5.21, 2.328, 9.66], [5.612, 6.641, 6.905], [5.39, 10.469, 9.766], [1.039, 3.883, 12.178], [5.364, 5.053, 6.866], [1.151, 1.04, 14.046], [6.015, 3.684, 9.387], [6.166, 9.104, 7.73], [8.04, 3.655, 7.195], [6.072, 4.347, 10.877], [0.15, 5.013, 9.798], [8.77, 8.224, 9.497], [9.86, 1.13, 8.179], [7.941, 9.519, 13.643], [1.12, 9.445, 12.281], [0.686, 2.497, 9.999], [2.357, 2.89, 5.672], [8.068, 9.574, 9.982], [7.412, 7.148, 11.885], [6.804, 4.389, 6.384], [0.417, 10.101, 13.625], [1.598, 4.3, 7.681], [3.86, 8.196, 12.264], [5.981, 8.136, 6.422], [5.989, 6.439, 12.215], [1.528, 5.65, 5.471], [3.653, 7.568, 10.819], [9.491, 1.085, 6.592], [5.562, 1.32, 8.428], [8.904, 10.156, 6.14], [3.611, 9.394, 7.918], [0.962, 7.053, 6.152], [9.432, 0.637, 16.202], [10.201, 8.23, 10.248], [9.083, 3.508, 11.351], [1.044, 10.456, 9.885], [4.864, 1.33, 7.082], [7.124, 0.332, 10.081], [4.967, 5.264, 11.705], [8.875, 8.168, 7.866], [4.966, 9.235, 8.809], [0.256, 5.11, 8.185], [3.786, 5.943, 10.833], [0.08, 3.75, 10.848], [3.306, 9.262, 6.318], [1.013, 9.064, 10.66], [4.833, 7.979, 9.784], [8.444, 2.309, 6.372], [2.76, 6.49, 23.467], [3.584, 0.029, 14.886], [2.756, 1.24, 23.47], [1.855, 0.75, 17.416], [6.258, 8.93, 23.526], [6.895, 0.1, 14.265], [4.505, 1.28, 21.516], [2.71, 10.499, 19.806], [9.759, 5.118, 21.996], [4.509, 2.533, 23.1], [1.01, 7.782, 23.097], [2.588, 1.502, 15.676], [8.007, 7.782, 23.097], [10.05, 3.746, 16.705], [0.625, 7.428, 16.161], [10.083, 0.095, 19.45], [8.008, 1.282, 21.515], [1.009, 2.532, 23.098], [1.085, 1.401, 19.357], [2.759, 8.93, 23.529], [9.11, 5.076, 19.389], [1.01, 4.004, 21.709], [1.004, 1.281, 21.514], [2.759, 3.681, 23.527], [9.757, 6.486, 23.468], [8.006, 6.532, 21.513], [4.54, 2.056, 16.152], [4.445, 4.066, 19.465], [6.257, 6.489, 23.467], [9.759, 3.678, 23.521], [4.776, 5.241, 15.188], [2.761, 10.368, 22.001], [8.902, 10.098, 17.755], [6.258, 1.24, 23.47], [6.258, 5.119, 21.996], [9.883, 6.276, 15.153], [9.987, 8.493, 17.309], [5.761, 8.681, 18.526], [4.557, 1.005, 19.41], [8.008, 9.255, 21.71], [6.258, 10.369, 22.0], [9.759, 8.926, 23.521], [6.259, 3.68, 23.524], [7.819, 3.184, 19.227], [4.506, 6.53, 21.51], [0.117, 3.068, 19.23], [7.245, 3.86, 17.431], [9.445, 2.762, 14.16], [6.383, 5.059, 19.85], [4.508, 4.003, 21.71], [4.508, 7.781, 23.098], [5.124, 8.481, 15.065], [4.471, 10.29, 17.687], [8.009, 2.533, 23.098], [3.226, 6.508, 18.087], [8.718, 2.515, 16.098], [4.508, 9.253, 21.711], [2.986, 5.382, 19.797], [5.508, 10.361, 15.665], [5.664, 3.75, 16.175], [9.76, 10.368, 21.998], [1.012, 9.255, 21.711], [2.759, 5.118, 21.997], [8.008, 4.005, 21.708], [6.039, 10.219, 19.882], [6.874, 9.746, 17.102], [2.334, 6.471, 14.729], [7.537, 7.935, 18.953], [8.239, 1.643, 18.164], [9.759, 1.236, 23.47], [1.008, 6.529, 21.513], [0.864, 9.011, 14.747], [4.271, 4.651, 17.627], [5.661, 6.83, 15.627], [0.675, 2.936, 13.66], [3.152, 4.924, 14.22], [7.732, 2.747, 12.7], [2.757, 9.534, 18.126], [5.882, 2.529, 19.418], [1.214, 5.966, 17.652], [7.796, 6.34, 19.624], [8.308, 8.361, 14.73], [3.041, 8.457, 14.113], [4.253, 4.382, 12.837], [6.971, 2.893, 14.952], [7.262, 6.055, 15.358], [0.081, 4.609, 18.197], [7.319, 8.709, 12.381], [3.159, 2.528, 19.339], [3.773, 8.146, 19.126], [2.44, 8.178, 16.93], [2.197, 3.347, 14.772]]}, "structure_after_r2SCAN": {"cell_angstrom": [10.5, 10.5, 29.0], "elements": "O O O O Si O O Si O O O Si O O Si O O Si O O O O O O O O O O Si O Si O Si O O Si O Si O O O O Si O Si O O Si O O Si Si Si O O Si O O O O O Si Si O Si Si O Si Si Si O O O O O O O O O O Hf Hf Hf Hf Hf O Hf O O Hf Hf O O O O O O O O Hf O O O Hf Hf O Hf O O Hf Hf O Hf O O Hf O O O O O O Hf O O Hf Hf Hf O O Hf Hf Hf O Hf O O O O O O O O O O Ga Ga Ga Sm Ga O O Ga O Sm O O O Ga O O O O O", "tags": "01000010101100001000110010110110011101110110101010101000111111100011011021212121222121112212122222112212122111122221211112211211211122221111122111111111111111111111", "positions_angstrom": [[1.927, 1.31, 7.867], [7.893, 7.023, 10.259], [3.949, 4.829, 6.096], [0.362, 1.265, 5.746], [1.901, 1.433, 6.234], [4.692, 8.739, 5.612], [8.476, 6.344, 12.84], [2.369, 4.428, 6.226], [9.377, 10.18, 13.184], [0.579, 6.617, 7.67], [5.278, 6.962, 17.258], [8.518, 6.645, 14.452], [9.398, 4.539, 7.447], [5.057, 4.369, 8.296], [8.849, 8.543, 6.291], [2.846, 0.21, 5.72], [2.237, 8.043, 10.192], [0.757, 1.27, 8.983], [10.086, 7.746, 5.57], [2.122, 8.178, 6.091], [7.25, 1.078, 11.405], [7.18, 0.942, 8.581], [7.41, 8.107, 5.659], [7.438, 3.297, 8.672], [5.192, 2.292, 9.601], [5.612, 6.641, 6.905], [5.416, 10.436, 9.784], [1.069, 3.892, 12.172], [5.364, 5.053, 6.866], [1.17, 0.976, 13.964], [6.003, 3.644, 9.353], [6.166, 9.104, 7.73], [8.04, 3.655, 7.195], [6.076, 4.273, 10.856], [0.193, 5.035, 9.797], [8.782, 8.195, 9.485], [9.86, 1.13, 8.179], [7.975, 9.434, 13.559], [1.195, 9.369, 12.242], [0.732, 2.495, 10.001], [2.357, 2.89, 5.672], [8.094, 9.544, 9.984], [7.418, 7.075, 11.82], [6.804, 4.389, 6.384], [0.438, 10.037, 13.558], [1.598, 4.3, 7.681], [3.934, 8.086, 12.146], [5.981, 8.136, 6.422], [6.006, 6.348, 12.175], [1.528, 5.65, 5.471], [3.663, 7.492, 10.704], [9.491, 1.085, 6.592], [5.591, 1.291, 8.38], [8.904, 10.156, 6.14], [3.611, 9.394, 7.918], [0.962, 7.053, 6.152], [9.497, 0.55, 16.091], [10.203, 8.184, 10.26], [9.128, 3.518, 11.284], [1.022, 10.435, 9.872], [4.91, 1.302, 7.029], [7.133, 0.288, 10.051], [4.958, 5.208, 11.644], [8.875, 8.168, 7.866], [4.966, 9.235, 8.809], [0.256, 5.11, 8.185], [3.801, 5.867, 10.73], [0.132, 3.762, 10.825], [3.306, 9.262, 6.318], [1.03, 9.024, 10.611], [4.85, 7.917, 9.696], [8.444, 2.309, 6.372], [2.892, 6.359, 23.357], [3.679, 0.037, 14.779], [2.888, 1.11, 23.36], [1.955, 0.638, 17.324], [6.39, 8.799, 23.415], [6.965, 0.033, 14.188], [4.637, 1.149, 21.405], [2.844, 10.382, 19.707], [9.89, 4.988, 21.885], [4.64, 2.402, 22.989], [1.141, 7.651, 22.987], [2.649, 1.453, 15.591], [8.139, 7.652, 22.987], [10.087, 3.659, 16.613], [0.675, 7.347, 16.067], [10.193, 0.006, 19.351], [8.139, 1.152, 21.404], [1.14, 2.401, 22.988], [1.224, 1.281, 19.261], [2.891, 8.8, 23.419], [9.234, 4.939, 19.293], [1.142, 3.873, 21.599], [1.136, 1.151, 21.403], [2.89, 3.551, 23.417], [9.889, 6.356, 23.357], [8.137, 6.402, 21.402], [4.571, 2.037, 16.127], [4.537, 3.957, 19.359], [6.388, 6.358, 23.357], [9.89, 3.547, 23.41], [4.761, 5.21, 15.084], [2.892, 10.238, 21.89], [8.989, 10.032, 17.653], [6.39, 1.109, 23.36], [6.39, 4.988, 21.886], [9.904, 6.2, 15.088], [10.057, 8.415, 17.235], [5.871, 8.566, 18.39], [4.691, 0.888, 19.294], [8.14, 9.125, 21.599], [6.39, 10.238, 21.889], [9.891, 8.796, 23.41], [6.391, 3.55, 23.414], [7.878, 3.132, 19.097], [4.638, 6.399, 21.4], [0.422, 3.004, 19.08], [7.286, 3.788, 17.322], [9.454, 2.712, 14.08], [6.504, 4.948, 19.744], [4.64, 3.873, 21.6], [4.64, 7.65, 22.987], [5.203, 8.459, 14.999], [4.572, 10.186, 17.576], [8.14, 2.402, 22.988], [3.31, 6.414, 17.985], [8.759, 2.429, 15.992], [4.64, 9.123, 21.6], [3.095, 5.28, 19.703], [5.584, 10.34, 15.576], [5.7, 3.729, 16.06], [9.892, 10.238, 21.887], [1.144, 9.124, 21.601], [2.89, 4.988, 21.887], [8.14, 3.874, 21.598], [6.149, 10.088, 19.775], [6.966, 9.685, 17.011], [2.302, 6.398, 14.667], [7.628, 7.816, 18.856], [8.36, 1.582, 18.079], [9.89, 1.106, 23.36], [1.139, 6.399, 21.403], [0.847, 8.957, 14.7], [4.348, 4.576, 17.54], [5.706, 6.778, 15.481], [0.686, 2.869, 13.599], [3.12, 4.866, 14.131], [7.627, 2.835, 12.59], [2.858, 9.436, 18.009], [5.989, 2.422, 19.338], [1.303, 5.893, 17.549], [7.926, 6.222, 19.506], [8.32, 8.268, 14.653], [3.066, 8.431, 14.007], [4.234, 4.326, 12.764], [6.969, 2.749, 14.91], [7.277, 5.927, 15.213], [0.206, 4.51, 18.07], [7.302, 8.626, 12.325], [3.297, 2.406, 19.253], [3.873, 8.043, 19.004], [2.521, 8.094, 16.809], [2.224, 3.281, 14.709]]}, "notes_on_the_results": {"known_limit": "Where our DFT code holds a lanthanide's 4f shell in the core, it uses pslibrary's PAW files with an added f projector. That projector was set by agreement with VASP, so a repeat in VASP isn't wholly independent. "}, "run_times": ["melt and quench of 2 cells with the learned potential PET-MAD, 64 runs (164 atoms): 2,119 to 5,181 s each on 4 vCPUs (AMD EPYC, Intel Xeon).", "r²SCAN relaxation in our DFT code, 128 runs (164 atoms): 123 to 855 s each on 16 vCPUs (AMD EPYC, Intel Xeon).", "HSE06 single point in our DFT code, 4 runs (164 atoms): 440 to 937 s each on 16 vCPUs (AMD EPYC, Intel Xeon)."]}